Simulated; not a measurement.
{"formula": "GaSn3", "space_group": "Cmcm", "property": "Bader charges", "method": {"name": "r²SCAN, with Bader's analysis of the density", "program": "our DFT code", "known_error": "In our tests on over 100 crystals, our DFT code's and VASP's mean charges of an element differed by 0.01 e in the median, and by about 0.3 e at most, in perchlorates, where our DFT code's match a calculation with all the electrons."}, "notes": ["A Bader charge is not an oxidation state: in a salt it's usually smaller, and in an alloy it also counts how the atoms share the space.", "Our own script averages the atoms' charges, and gives any maximum of the density on a bond between two like atoms of a non-metal or metalloid to those atoms.", "Electrons between the atoms, as in an electride, count as an atom's unless the density has a maximum there.", "The values leave out spin–orbit coupling.", "The remaining notes are on the crystal's structure and ground state.", "r²SCAN puts grey tin, the reference for Sn, about 0.1 eV per atom too far below white tin, the metal (against the real difference in Mehl et al., arXiv:2010.07168). So a metal's formation energy can be about 0.1 eV too high for each Sn atom, as our fit to measured intermetallics also finds, with a wide scatter. That changes its energy above the hull only where elemental Sn is a competing phase."], "caution": "The crystal's structure or ground state is in some doubt; see the notes after the results.", "values": {"mean_charges_e": {"Ga": -0.08, "Sn": 0.03}, "mean_basin_volumes_Å3": {"Ga": 20.6, "Sn": 28.5}}, "structure": {"cell": {"a": 8.12, "b": 12.221, "c": 4.276}, "sites": [["Ga", "4c", 0, 0.0702, 0.25], ["Sn", "4c", 0, 0.6392, 0.25], ["Sn", "8g", 0.22, 0.8518, 0.25]], "relaxed_in": "r²SCAN", "starting_structure": "a calculated one from the Alexandria database"}, "ground_state": {"method": "r²SCAN", "program": "our DFT code", "energy_above_hull_meV_per_atom": 203, "magnetic_order": "none"}, "notes_on_the_results": {"notes": ["The remaining notes are on the crystal's structure and ground state.", "The crystal's relaxation moved far from the starting structure.", "Started from a learned potential's guess instead, DFT relaxes the crystal into another form, with space group Cmcm and 25.74 Å³ per atom, which is 15 meV per atom lower, and which the energy above the hull doesn't count."]}, "run_times": {"this_property": ["Our DFT code, r²SCAN single point with Bader charges (8 atoms, 384 k-points): 35 s on 4 vCPUs (AMD EPYC)."]}}